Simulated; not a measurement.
{"formula": "La6CoIrSn2", "space_group": "C2/m", "property": "Mössbauer parameters", "of": {"nucleus": "193Ir"}, "method": {"name": "r²SCAN", "program": "dft", "known_error": "These runs use's own PAW data, which differ from the ground state's."}, "notes": ["Spin–orbit coupling is left out, which can move the gradients at and beside Ir and Sn. In our tests it moved some heavy elements' by next to nothing, and Bi's in Bi₂Se₃ by over half.", "The remaining notes are on the crystal's structure and ground state.", "r²SCAN puts the magnetic metals Cr, Fe and Co too low in energy beside many of their compounds, so one that has been made can seem unstable, most of all where that element is among its competing phases."], "values": {"sites": {"Ir": {"isomer_shift_mm_per_s": 3.87, "quadrupole_splitting_mm_per_s": 2.24, "Vzz_1e21_V_per_m2": 14.6, "asymmetry": 0.03, "Vzz_axis": "at 15° to its shortest bond (to La)"}}}, "structure": {"cell": {"a": 13.248, "b": 7.485, "c": 7.643, "beta": 122.34}, "sites": [["La", "4i", 0.2551, 0, 0.3268], ["La", "8j", 0.0391, 0.241, 0.8019], ["Co", "2a", 0, 0, 0], ["Ir", "2d", 0, 0.5, 0.5], ["Sn", "4i", 0.2581, 0, 0.7695]], "relaxed_in": "r²SCAN", "starting_structure": "a calculated one from the Alexandria database"}, "ground_state": {"method": "r²SCAN", "program": "dft", "energy_above_hull_meV_per_atom": 106, "magnetic_order": "none"}, "notes_on_the_results": {"notes": ["The parameters are for atoms at rest. Velocities are for the γ ray of 73 keV. The splitting has the sign of eQVzz, for the ground level's tabulated quadrupole moment Q of +751 mb (Stone, IAEA, INDC(NDS)-0833, 2021).", "By Löwdin's projections in the DFT code, Ir's d orbitals hold 8.05 electrons, and dxy + dx²−y² − (dxz + dyz)/2 − dz² is −0.01, with z along the axis of Vzz. These counts move charge from anions to cations, so they compare only between sites with like neighbours, and to about 0.03 electron. A positive imbalance makes Vzz more positive, but uneven p orbitals, which aren't counted, often outweigh it.", "The isomer shift is against Ir metal, from the density at the nucleus by a straight line that is fitted to the measured shifts of 7 sites. So few sites make the known error itself unsure, and five of them are complex ions, which we calculated in salts of our own choice.", "The remaining notes are on the crystal's structure and ground state.", "The crystal's relaxation began in space group P-1 with 10 atoms in the primitive cell, and ended within 0.03 Å of the higher symmetry of space group C2/m."]}, "run_times": {"this_property": ["r²SCAN single point with electric field gradients (10 atoms, 11×11×11 k-mesh): 5.9 min on 16 vCPUs (Intel Xeon).", "r²SCAN single point with electric field gradients on a coarser k-mesh as a check (10 atoms, 648 k-points): 1.8 min on 16 vCPUs (Intel Xeon).", "r²SCAN single point (10 atoms, 7×7×7 k-mesh): 48 s on 16 vCPUs (AMD EPYC).", "Together these used 2.3 vCPU-hours."]}}